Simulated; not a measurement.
{"formula": "Rb4ThO4", "space_group": "C2/m", "property": "band gap", "method": {"name": "HSE06, without phonons or spin–orbit coupling, but for the values that name the coupling", "program": "dft", "known_error": "In our tests on 150 semiconductors to which it gave 1 to 4 eV, HSE06 missed the measured gap by 0.3 eV on average, and was up to about 1 eV too narrow in ionic ones."}, "notes": ["The change that spin–orbit coupling makes to the gap is from HSE06 made self-consistent with it.", "In our tests on 16 gaps under 4 eV, HSE06 with the coupling was 0.2 eV narrower than measured on average, and it can be 1 eV narrower in an ionic crystal.", "Coordinates of k are in the reciprocal axes of the conventional cell."], "structure": {"cell": {"a": 13.322, "b": 3.793, "c": 9.52, "beta": 120.59}, "sites": [["Rb", "4i", 0.2072, 0, 0.8162], ["Rb", "4i", 0.3834, 0, 0.5996], ["Th", "2a", 0, 0, 0], ["O", "4i", 0.1682, 0, 0.2499], ["O", "4i", 0.4306, 0, 0.0844]], "relaxed_in": "r²SCAN", "starting_structure": "a calculated one from the Alexandria database"}, "values": {"band_gap_eV": 2.32, "gap_type": "indirect", "valence_top_at": "zone-boundary point k = (1, 0, 0)", "conduction_bottom_at": "Γ", "least_direct_gap_eV": 2.54, "least_direct_gap_at": "Γ", "band_gap_with_spin_orbit_eV": 2.19, "least_direct_gap_with_spin_orbit_eV": 2.41}, "ground_state": {"method": "r²SCAN", "program": "dft", "energy_above_hull_meV_per_atom": 15, "band_gap_eV": 1.51, "band_gap_with_spin_orbit_eV": 1.39, "magnetic_order": "none"}, "run_times": {"this_property": ["HSE06 single point with band energies (9 atoms, 54 k-points, bands at 4 k-points): 24 s on 16 vCPUs (Intel Xeon).", "HSE06 single point (9 atoms, 24 k-points): 6 s on 16 vCPUs (Intel Xeon).", "HSE06+SOC single point (9 atoms, 24 k-points): 49 s on 16 vCPUs (Intel Xeon).", "Together these used 21 vCPU-minutes."]}}